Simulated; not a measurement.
{"material": "amorphous Si₃₇Se₆₃", "family": "selector and phase-change alloys", "design": {"base": "Se", "second": "Si", "second_percent": 37, "third": null, "third_percent": 0, "fourth": null, "fourth_percent": 0}, "nominal_atomic_percent": {"Se": 63.0, "Si": 37.0}, "method": "One cell of this glass, which learned potentials quenched from the melt and DFT then relaxed. One cell's values scatter about the glass's. The melts were cooled under a load, which was chosen to bring six trial glasses near their measured densities. So fast a quench leaves more disorder than a real glass has, and the composition may really crystallise or unmix. VASP then calculated the cells in r²SCAN+rVV10 at one k-point, without spin. A cell counts as relaxed if no force is over 0.15 eV/Å. A learned potential proposes how the ions follow a strain or a field, and directions in which it slides are pinned. That can leave one cell's modulus a fifth too high. The moduli are Voigt's averages, an upper bound. Neighbours are counted within 0.4 Å of the sum of their covalent radii but not across four-membered rings, and their means are over the atoms. The mean bond length averages each kind of bond's median. The formation energy is from the elements' crystals and molecules, whose runs had their own cutoff and k-meshes, with no correction. The electrons' responses are plain r²SCAN's. The spectrum is of independent electrons on a finer mesh, with the empty bands raised by HSE06's shift. Tauc's line is fitted where α is 100,000 to 400,000 per cm. The index is at 1550 nm, from that spectrum alone. The index leaves out the defects' absorption, below the Tauc gap or under 0.25 eV in r²SCAN. A nearly gapless cell's index can be a fifth from the others'.", "check_against_measurements": {"summary": "Against measurements on chalcogenide films and glasses, this method's mean error, and its root-mean-square error in a change, were: density 3% low and 4% (32 cases, and 1 with no value); Young's modulus 14% low and 20% (32 cases); index 7% high and 11% (18 cases); dielectric constant κ 4% high and 24% (8 cases, and 2 with no value); Tauc gap 22% low and 29% (27 cases). Over amorphous materials of all sorts, they were 1% high and 2% for 50 bond lengths, and 1% high and 13% for 53 coordination numbers. Between like materials the Tauc gap did no better than predicting no change. There were too few cases to judge dielectric constant κ. No formation energy or thermal conductivity was compared.", "properties": {"density": {"bar": "met", "least_change_taken_as_resolved": "10%"}, "Young's modulus": {"bar": "missed, with an error in a change of 20%, against a bar of 13% and 44% for predicting no change", "least_change_taken_as_resolved": "22%"}, "refractive index": {"bar": "missed, with an error in a change of 11%, against a bar of 3.5% and 22% for predicting no change", "least_change_taken_as_resolved": "13%"}, "mean bond length": {"bar": "missed, with an error in a change of 2.7% among films, against a bar of 2% and 22% for predicting no change", "least_change_taken_as_resolved": "4%"}, "mean coordination number": {"bar": "missed, with an error in a change of 13% (15% among films), against a bar of 10% and 69% for predicting no change", "least_change_taken_as_resolved": "17%"}}, "failed": {"Tauc gap, between like materials": "an error in a change of 29%, against a bar of 9% and 24% for predicting no change"}}, "atoms_in_the_cell": {"Se": 63, "Si": 37}, "density_g_per_cm3": 3.231, "youngs_modulus_gpa": 13.77, "mean_coordination": 2.74, "mean_bond_length_angstrom": 2.298, "formation_energy_ev_per_atom": -0.363, "static_dielectric_constant": 6.228, "refractive_index": 2.17, "tauc_gap_ev": 2.497, "bulk_modulus_gpa": 9.188, "shear_modulus_gpa": 5.507, "electronic_dielectric_constant": 4.678, "hse06_gap_between_levels_at_gamma_ev": 1.737, "failures": [], "structure_from_the_learned_potential": {"cubic_cell_side_angstrom": 14.674, "positions_angstrom": {"Se": [[7.978, 2.146, 0.795], [14.382, 11.129, 9.142], [8.322, 11.211, 4.595], [12.984, 9.0, 2.3], [6.456, 12.623, 7.484], [9.573, 14.214, 11.191], [5.868, 6.765, 4.046], [4.7, 9.961, 9.49], [9.193, 8.978, 1.778], [14.289, 8.322, 11.348], [11.895, 4.948, 4.823], [9.073, 7.585, 5.186], [14.185, 13.224, 1.719], [5.045, 10.545, 2.787], [10.459, 5.809, 7.815], [14.542, 0.457, 9.164], [2.916, 2.026, 8.424], [2.318, 11.828, 11.69], [8.273, 4.015, 5.106], [11.19, 3.953, 1.577], [10.333, 2.856, 12.677], [9.57, 5.927, 11.06], [3.245, 13.52, 0.278], [1.947, 4.83, 13.624], [8.095, 9.761, 8.291], [5.206, 10.789, 13.825], [11.507, 9.266, 13.536], [7.079, 8.411, 11.985], [1.958, 10.045, 0.48], [12.498, 5.894, 13.432], [11.283, 0.327, 3.17], [13.365, 12.903, 12.872], [2.171, 1.34, 11.996], [12.691, 8.488, 6.002], [10.881, 11.985, 1.297], [5.806, 5.15, 12.094], [4.614, 14.051, 4.552], [2.208, 8.07, 3.421], [4.754, 7.421, 0.668], [1.785, 11.488, 4.482], [3.283, 8.113, 12.406], [6.336, 1.671, 7.341], [2.032, 1.974, 0.991], [6.337, 6.856, 7.769], [2.897, 12.982, 7.89], [10.32, 12.427, 7.709], [1.002, 8.027, 7.777], [6.89, 13.318, 1.502], [5.922, 14.197, 12.517], [8.742, 5.847, 14.445], [14.47, 4.976, 1.932], [10.299, 2.069, 7.174], [13.653, 2.397, 13.668], [3.173, 5.648, 6.354], [8.434, 11.484, 13.106], [2.336, 5.268, 10.172], [4.392, 9.412, 6.199], [3.471, 4.598, 2.678], [11.217, 9.015, 9.528], [0.247, 4.123, 10.032], [8.121, 0.117, 4.778], [12.533, 11.862, 4.896], [1.086, 0.168, 5.544]], "Si": [[10.265, 4.147, 6.239], [8.157, 13.758, 12.919], [9.891, 11.936, 11.392], [2.745, 13.255, 5.626], [4.161, 9.596, 0.953], [7.779, 6.291, 12.424], [2.883, 9.731, 10.815], [4.862, 7.151, 6.044], [6.295, 14.421, 6.091], [12.981, 10.009, 10.558], [10.792, 0.317, 0.888], [1.264, 2.638, 13.622], [9.636, 9.421, 4.006], [10.381, 5.119, 13.007], [5.195, 7.246, 11.405], [3.389, 9.868, 4.232], [11.96, 9.719, 4.236], [1.261, 2.084, 9.992], [8.368, 11.534, 6.888], [8.492, 14.612, 0.407], [11.119, 6.822, 5.886], [1.657, 0.244, 7.754], [5.425, 13.134, 14.451], [9.84, 10.822, 9.293], [2.966, 11.565, 13.812], [4.713, 7.639, 9.174], [1.818, 4.242, 1.152], [12.31, 12.983, 2.967], [12.49, 13.475, 0.199], [11.224, 9.694, 1.055], [0.892, 9.232, 9.687], [13.057, 4.247, 0.26], [10.177, 2.447, 0.23], [8.247, 1.975, 6.114], [2.696, 6.635, 8.364], [3.996, 6.799, 2.745], [11.945, 11.199, 12.264]]}}, "structure_relaxed_by_dft": {"cubic_cell_side_angstrom": 14.568, "positions_angstrom": {"Se": [[7.81, 2.211, 1.04], [14.319, 10.851, 8.86], [8.304, 11.215, 4.545], [13.038, 9.039, 2.326], [6.4, 12.674, 7.369], [9.541, 14.189, 11.172], [5.999, 6.757, 3.888], [4.718, 9.984, 9.432], [9.248, 8.964, 1.785], [14.179, 8.213, 11.25], [11.982, 4.959, 4.886], [9.147, 7.672, 5.242], [14.14, 13.308, 1.733], [5.099, 10.446, 2.685], [10.419, 5.815, 7.8], [14.131, 14.52, 9.086], [2.31, 2.001, 8.489], [2.137, 11.601, 11.512], [8.33, 4.072, 4.956], [11.008, 4.069, 1.764], [10.108, 2.891, 12.733], [9.617, 5.876, 10.948], [3.167, 13.378, 0.172], [1.662, 4.605, 13.384], [7.959, 9.842, 8.283], [5.19, 10.696, 13.577], [11.604, 9.275, 13.452], [7.231, 8.612, 11.619], [1.977, 9.88, 0.414], [12.475, 5.763, 13.419], [11.226, 0.42, 3.259], [13.242, 12.956, 12.806], [1.657, 0.923, 11.965], [12.765, 8.486, 6.008], [10.848, 11.99, 1.397], [5.978, 5.148, 12.1], [4.488, 13.993, 4.409], [2.289, 7.946, 3.323], [4.811, 7.342, 0.531], [1.791, 11.348, 4.364], [3.247, 7.947, 12.259], [6.173, 1.834, 7.111], [2.043, 1.881, 0.983], [6.509, 6.889, 7.643], [2.893, 12.898, 7.778], [10.293, 12.393, 7.693], [1.049, 7.593, 7.726], [6.808, 13.221, 1.494], [5.912, 14.106, 12.408], [8.701, 6.089, 14.297], [14.446, 4.93, 2.022], [10.168, 2.089, 7.14], [13.346, 2.172, 14.002], [3.385, 5.545, 6.205], [8.508, 11.5, 13.21], [3.006, 5.043, 9.983], [4.424, 9.342, 6.1], [3.587, 4.522, 2.465], [11.078, 8.987, 9.54], [13.938, 3.565, 10.508], [8.015, 0.209, 4.64], [12.61, 11.865, 4.947], [0.919, 0.058, 5.471]], "Si": [[10.256, 4.167, 6.205], [8.14, 13.755, 12.914], [9.818, 11.903, 11.382], [2.66, 13.152, 5.534], [4.203, 9.508, 0.842], [7.8, 6.614, 12.201], [2.86, 9.538, 10.651], [5.008, 7.101, 5.916], [6.164, 14.428, 5.927], [12.947, 9.934, 10.435], [10.676, 0.451, 1.005], [1.034, 2.392, 13.539], [9.68, 9.464, 3.995], [10.294, 5.165, 12.96], [4.547, 6.479, 10.97], [3.43, 9.772, 4.121], [12.012, 9.738, 4.266], [0.563, 1.858, 10.067], [8.33, 11.571, 6.839], [8.381, 0.051, 0.51], [11.173, 6.837, 5.909], [1.369, 0.099, 7.741], [5.363, 13.009, 14.305], [9.735, 10.808, 9.295], [2.926, 11.407, 13.596], [4.902, 7.708, 9.054], [1.813, 4.143, 1.056], [12.302, 12.979, 3.022], [12.399, 13.562, 0.255], [11.274, 9.718, 1.07], [0.907, 8.968, 9.509], [12.912, 4.193, 0.461], [9.98, 2.587, 0.393], [8.159, 2.055, 5.99], [3.002, 6.53, 8.255], [4.103, 6.72, 2.615], [11.931, 11.19, 12.151]]}}, "run_times": ["melt and quench on a learned NEP in LAMMPS, and an anneal on PET-MAD-S 1.6, 6 runs (100 atoms): 943 to 1,145 s each on 4 vCPUs (AMD EPYC).", "r²SCAN+rVV10 relaxation in VASP, 6 runs (100 atoms): 850 to 2,747 s each on 16 vCPUs (AMD EPYC, Intel Xeon).", "r²SCAN response to a field in VASP, 4 runs (100 atoms): 1,363 to 1,829 s each on 16 vCPUs (AMD EPYC, Intel Xeon).", "r²SCAN+rVV10 force constants in VASP, 4 runs (100 atoms): 411 to 628 s each on 16 vCPUs (AMD EPYC).", "r²SCAN+rVV10 elastic constants in VASP, 6 runs (100 atoms): 786 to 1,444 s each on 16 vCPUs (AMD EPYC, Intel Xeon).", "HSE06 levels in VASP, 4 runs (100 atoms): 146 to 192 s each on 16 vCPUs (AMD EPYC, Intel Xeon).", "r²SCAN optical spectrum in VASP, 4 runs (100 atoms): 382 to 732 s each on 16 vCPUs (AMD EPYC, Intel Xeon)."]}